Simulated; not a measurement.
{"formula": "TiSi2", "space_group": "Cmcm", "property": "dilute substitutional solute", "of": {"solute": "Cr"}, "method": {"name": "r²SCAN supercell, relaxed in a fixed cell and corrected for its strain", "program": "dft", "known_error": "In pure non-magnetic metals, plain r²SCAN missed 22 measured heats of solution by 0.13 eV on average and up to 0.5, 32 changes of volume by 0.6 Å³ and up to 3.8, with transition metals' the worst, and 18 bindings with a vacancy by 0.07 eV and up to 0.2, and all three heats at saturation were 0.3 to 0.7 eV too high; no compound was checked."}, "notes": ["One atom of Cr took the place of one of Ti or Si in a supercell of 54 atoms that repeats every 9.3 Å, and the atoms were relaxed in the fixed cell. Each of three unlike sites was calculated.", "No site between the atoms was calculated. Each relaxation kept its starting symmetry, so a lower form with less would have been missed. Zero-point motion and the entropy of vibrations are left out.", "An element's sites are numbered in the order in which the structure lists them."], "structure": {"cell": {"a": 3.526, "b": 13.509, "c": 3.567}, "sites": [["Ti", "4c", 0, 0.1032, 0.25], ["Si", "4c", 0, 0.4417, 0.25], ["Si", "4c", 0, 0.7503, 0.25]], "relaxed_in": "r²SCAN", "starting_structure": "a calculated one from the Materials Project"}, "values": {"replaces": "Ti", "heat_of_solution_from_its_element_eV": 0.47, "chemical_potential_of_the_replaced_atom_for_that_heat_from_its_element_eV": -1.64, "heat_of_solution_at_saturation_eV": 1.27, "change_of_volume_Å3_per_solute_atom": -2.5, "solute_moment_μB": 2.2}, "ground_state": {"method": "r²SCAN", "program": "dft", "energy_above_hull_meV_per_atom": 0, "magnetic_order": "none"}, "notes_on_the_results": {"notes": ["Its heat of solution on Ti is 0.47 eV, counted from antiferromagnetic bcc Cr (space group Im-3m). That is for the growth of the host that favours the solute most, with a chemical potential, counted from the element at 0 K, of −1.64 eV for Ti, in equilibrium with elemental Si. It would be 0.92 eV on Si2 and 1.02 eV on Si1, in the growth that favours each. At saturation the heat on Ti is 1.27 eV, with chemical potentials, counted from the elements at 0 K, of −0.70 eV for Cr and −1.54 eV for Ti, in equilibrium with solid CrSi₂ from the Materials Project. The higher that is, the less dissolves. r²SCAN puts the magnetic metal Cr too low in energy beside many of its compounds, so a heat that is counted from it may be some tenths of an eV too high, above all where the solute loses its moment.", "Relaxing moves the nearest atoms: 10 Si by 0.03 Å inwards on average. By the cell's stress and the host's bulk modulus, each atom of Cr would shrink the crystal by 2.5 Å³, or 18% of a mean atom's volume. The Cr has a moment of 2.20 μB. A real solute's may fluctuate or be screened, which this calculation can't show, and its size and heat depend on it."]}, "run_times": {"this_property": ["Choice of a supercell: 3 s on 16 vCPUs (AMD EPYC).", "r²SCAN single point, 9 runs: from 13 s (6 atoms, 1,800 k-points) to 3.8 min (54 atoms, 200 k-points, spin-polarised) on 16 vCPUs, summing to 14 min.", "r²SCAN relaxation in a fixed cell, 9 runs (54 atoms, 3×3×3 k-mesh): from 24 s (4 steps) to 87 s (spin-polarised, 4 steps) on 16 vCPUs, summing to 7.5 min.", "Together these used 5.8 vCPU-hours.", "Its runs, timed or not, include those on the perfect crystal, but not any shared ones behind its elements' energies and its competing phases."]}}